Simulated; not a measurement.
{"formula": "C6H5F3N2OS", "space_group": "Pnma", "property": "effective masses", "method": {"name": "r²SCAN+rVV10 without spin–orbit coupling or phonons, as the bare bands' conductivity masses, averaged over each edge's carriers at 300 K", "program": "The DFT code and BoltzTraP2 26.3.1"}, "notes": ["A carrier's mass is the harmonic mean over directions.", "The distance to the next band is the least at one k-point, among the states within 0.1 eV of the edge.", "Values are capped at 50 mₑ. A heavier mass is only rough, and the interpolation's noise can make it far too light.", "Coordinates of k are in the reciprocal axes of the conventional cell.", "The remaining notes are on the crystal's structure and ground state.", "In a crystal of molecules, the gap in r²SCAN+rVV10 was typically 35 to 45% narrower than by G₀W₀ in our tests."], "caution": "Some of these results are doubtful; see the notes after them.", "structure": {"cell": {"a": 16.914, "b": 6.659, "c": 6.747}, "sites": [["C", "4c", 0.0026, 0.25, 0.0049], ["C", "4c", 0.0802, 0.25, 0.3117], ["C", "4c", 0.1445, 0.25, -0.0037], ["C", "4c", 0.1511, 0.25, 0.1951], ["C", "4c", 0.215, 0.25, 0.8597], ["C", "4c", 0.4376, 0.25, 0.1682], ["H", "4c", 0.0694, 0.25, 0.7532], ["H", "4c", 0.2073, 0.25, 0.2701], ["H", "4c", 0.3865, 0.25, 0.2649], ["H", "8d", 0.0619, 0.6175, 0.5736], ["O", "4c", 0.0794, 0.25, 0.4938], ["N", "4c", 0.0085, 0.25, 0.2079], ["N", "4c", 0.073, 0.25, 0.9051], ["S", "4c", 0.4182, 0.25, 0.6222], ["F", "4c", 0.2826, 0.25, 0.9616], ["F", "8d", 0.2147, 0.0874, 0.7418]], "relaxed_in": "r²SCAN+rVV10", "starting_structure": "a measured one from the Crystallography Open Database"}, "values": {"electron_mass_mₑ": 19, "electron_masses_by_direction_mₑ": {"along b": 13, "along c": 14, "along a": "over 50"}, "electron_density_of_states_mass_mₑ": 18, "effective_density_of_conduction_states_at_300_K_per_cm3": 1.9e+21, "conduction_bottom_at": "near k = (0, 0, 0.33)", "distance_to_the_next_conduction_band_eV": 0.0, "hole_mass_mₑ": 13, "hole_masses_by_direction_mₑ": {"along c": 6.0, "along b": 15, "along a": "over 50"}, "hole_density_of_states_mass_mₑ": 14, "effective_density_of_valence_states_at_300_K_per_cm3": 1.3e+21, "valence_top_at": "zone-boundary point k = (0, 0.5, 0)", "distance_to_the_next_valence_band_eV": 0.0}, "ground_state": {"method": "r²SCAN+rVV10", "program": "dft", "energy_above_hull_meV_per_atom": 234, "magnetic_order": "none"}, "notes_on_the_results": {"notes": ["Electrons, whose edge lies at a point near k = (0, 0, 0.33): 13.0 mₑ along b, 13.5 along c and 160 along a, with a harmonic mean of 19.0. Their density-of-states mass, with all bands and valleys, is 18.2 mₑ. At the edge's own wavevector, the next band lies 0.01 eV higher. Among the states within 0.1 eV of the edge, that vertical distance falls to zero.", "Holes, whose edge lies at the zone-boundary point k = (0, 0.5, 0): 5.96 mₑ along c, 15.4 along b and 150 along a, with a harmonic mean of 12.5. Their density-of-states mass, with all bands and valleys, is 14.2 mₑ. Two bands meet at the edge, to within 5 meV.", "HSE06 puts the conduction bottom at zone-boundary point k = (0.5, 0, 0.5), so the electrons' masses may differ from these.", "HSE06 puts the valence top at zone-boundary point k = (0.5, 0, 0.5), so the holes' masses may differ from these.", "The remaining notes are on the crystal's structure and ground state.", "Its volume ends 8% smaller than in the measured structure from which it began. The calculation leaves out thermal and zero-point expansion."], "on_the_method": {"known_error": "We have no test on crystals of molecules or on bands as narrow as its electrons' and holes', whose masses depend strongly on the functional, and whose real carriers often hop as small polarons."}}, "run_times": {"this_property": ["r²SCAN+rVV10 single point with band energies, 6 runs (72 atoms, 18 k-points): from 15 s (bands at 2 k-points) to 2.7 min (bands at 320 k-points) on 16 vCPUs (Intel Xeon), summing to 9.1 min.", "BoltzTraP2, band interpolation and Boltzmann transport (72 atoms, 12 bands, 148 irreducible k-points): 3 s on 4 vCPUs (Intel Xeon).", "Together these used 2.4 vCPU-hours."]}}